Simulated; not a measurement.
{"film": "amorphous InGaZnO₄ of low density (5.24 g/cm³)", "defect": "one added H", "series": "Added H atoms in amorphous InGaZnO₄ of low density (5.24 g/cm³), from site to site", "method": "Plane-wave PAW DFT in our DFT code, at the one k-point (¼, ¼, ¼) and at the film's own fixed lattice. r²SCAN found the structures, with the middle of a smooth cutoff at 330 eV in the searches and then at 540 eV. HSE06, DD-PBE0 and HISS are single points at those structures, at 510 eV. DD-PBE0 has 1/ε∞ = 0.307 of exact exchange, by the film's calculated ε∞, and HISS is a double range-separated hybrid. An even number of electrons was relaxed without spin, and then tested for a lower magnetic state in r²SCAN, but in the hybrids only at saddles with a narrow gap. \"HSE06, relaxed\" is no single point, but has each structure converged again in HSE06. At each charge DFT relaxed starting structures about the site, and for a full shell that stayed there a learned potential proposed more. The lowest form at the site was taken, which needn't be the lowest in the cell. Where hops were searched, it then settled, step by step, into any lower minimum that it reaches with its electrons kept, either over less than 0.2 eV or, if that minimum is no hop away, by a way no higher than its lowest hop. Values are for the settled form unless they say otherwise. H was searched throughout one sphere, of radius 3.5 Å about an O, so its forms lie at different places. At +1 it's a hydroxyl. At −1 it was searched as H⁻ on metal, and separately as a hydroxyl beside two electrons that metals trap within 4.2 Å of the H, and a level takes the lower of those in each method unless it says otherwise. That second search mostly began by drawing two metals together as the O between them made way. It had no learned potential, hops or settling, so how fast its form arises is unknown, and charge 0 wasn't started from it. A hop moves an O or H by over 1.5 Å to another site, or changes what an H is bonded to. It keeps any trapped electrons at every minimum and saddle on its way, and in r²SCAN has a barrier back of at least 0.15 eV. Its barrier is r²SCAN's highest saddle over the start, with no zero-point energy or correction for images. Where it has several, those within 0.1 eV of that one were tested too, and some lower ones, as where its prefactor is large. Its rate adds the waiting time over any of them that lengthens the wait by a quarter or more in some method. An untested one may still be the slowest. A rate is along that one way, and counts no time in any minimum but the start. A hop's end may fall further. A single hop may be undone, so these aren't the activation energies of diffusion. Climbing-image nudged elastic bands (NEBs) ran towards the likeliest neighbouring minima. A saddle was sought at each hump, and any that converged was relaxed down both sides, until saddles, or NEBs with no hump, joined the two ends, or a few rounds had run. The lowest hops found are given, with each sort of end in turn. Rates are from harmonic transition-state theory with quantum modes and no thermal expansion, times Skodje and Truhlar's tunnelling factor for a parabolic barrier. A prefactor is one saddle's rate divided by exp(−barrier/kT), so it includes the zero-point energy, which the barrier leaves out. Every method's rate has r²SCAN's prefactor, in which any other mode within 15 cm⁻¹ of zero counts as 15. The modes are the whole cell's, at the lower cutoff. Structures and charges are r²SCAN's. In, Ga and Zn count as bonded to O within 2.65, 2.35 and 2.5 Å, and to H within 2.45, 2.2 and 2.25. A bond to O is broken or made if it passes that by 0.15 Å on both sides. Coordinates are in Å from the O, the vacant site, the H or the middle of two H.", "film's_making": "The film is modelled by 8 cubic, periodic and stoichiometric cells of 168 atoms, with no surface and no hydrogen of their own. A learned potential cooled each from a melt, at 10 K/ps from 1,900 to 700 K, in a swollen box that it then released, which left it less dense, with wider voids. r²SCAN relaxed the cells to zero pressure, though a cube keeps a shear stress of about 1 GPa, and aged them: it put a vacancy (neutral, and +2) or a proton at each O, or a hydride beside each metal atom, relaxed, undid that and relaxed again, and kept any form that was over 0.04 eV lower with no O–O or metal–metal bond. A wider search can still find lower ones. A sputtered or ALD film isn't made so, and its structure may differ.", "known_errors": "At 34 sites r²SCAN's search was repeated with twice the effort and another seed. Of their 50 lowest barriers, 37 stayed within 0.05 eV. The rest moved by a median of 24%, and three several-fold, mostly as the defect began in another form. At the full cutoff and with opposite finite differences, 12 hops' r²SCAN prefactors moved by 0.08 of a decade (root mean square; 20%), but the harmonic approximation itself wasn't tested. Converged again in cells eight times as large, in r²SCAN at the lower cutoff, 61 barriers moved by 0.10 eV (root mean square; 12% of their mean), and most where the defect rearranges the film widely. Nine more had saddles whose filled level lay over r²SCAN's conduction edge or within 0.3 eV of it, and at least four of those ionised. Even with their electrons kept at the defect, the nine fell by 25% on average (17% in HSE06 at those structures), and two by over 75%. At the same structures, 31 r²SCAN barriers differed in VASP by 0.05 eV (root mean square; 6%). Against the RPA at the same structures, 36 barriers of defects with H were on average 12% lower in r²SCAN, and 7 to 8% in HSE06 and DD-PBE0, while HISS's scattered by 12%. For 24 of bare vacancies, the root mean square difference was 5% in HSE06 and DD-PBE0, 10% in r²SCAN and 14% in HISS. ", "lab_check": "We found no measurement of single hops in a film, or of H⁻'s, so only H⁺'s long-range diffusion was tested. For H⁺ in crystalline In₂O₃, HSE06's diffusivity at 450 °C was 6 times the measured one, within our bar of 30 times, but its activation energy was 44% (0.21 eV) too high, which misses our bar of 25%. In amorphous InGaZnO₄, HSE06's diffusivity (a geometric mean of eight cells) was off from four measured ones by a factor of 12 (from the logarithms' root mean square), within the bar of 30, being about 12 times too low at 100 °C and 19 times too high at 400. Its activation energy was 54% (0.44 eV) over the slope through those four, which misses the bar of 25%, and the other methods' were 46 to 68% over. The search was widened after the first comparison, in which HSE06 had a factor of 14 and 61%. The four are from one study, by way of a later paper's figure, of films rich in H whose ratio we took to be 1:1:1, and don't lie on one line: deuterium's slope up to 200 °C is 0.89 eV, and H's from 300 °C is 1.29. In crystalline ZnO, where we set no bar as measured slopes disagree, HSE06's diffusivity at 300 °C was about 85 times two measured ones, which traps may lower. Models of films' anneals and transistors' drift that were built on like calculations have missed their tests against measurements.", "cell": {"atoms": "In24 Ga24 Zn24 O96", "side_Å": 13.19, "film's_density_g/cm³": 5.24}, "site": "cell 5, site 109, an O that was chosen at random, apart from its cell's others", "charges": [{"charge": "+1", "start": {"hydrogen_is": "a hydroxyl", "hydrogen": [{"nearest_O_Å": 0.974, "next_O_Å": 2.39, "between_those_O_Å": 2.84, "nearest_O's_metals": "Ga at 1.94 Å (4 O), Zn at 2.11 Å (4 O), In at 2.24 Å (6 O)", "Bader_charge_e": 0.62}]}, "search": "15 relaxations at neighbouring places, 25 NEBs and 30 saddles", "hops": [{"hop": "the proton moves to another O", "saddles_on_the_way": 1, "H_moves_Å": [1.72], "film's_change": {"furthest_move": "O by 0.20 Å"}, "saddle": {"its_unstable_mode_moves_most": "H", "hydrogen": [{"nearest_O_Å": 1.238, "next_O_Å": 1.25, "between_those_O_Å": 2.4, "nearest_O's_metals": "Zn at 1.97 Å (4 O), In at 2.11 Å (5 O), In at 2.26 Å (6 O)", "Bader_charge_e": 0.62}], "atoms_within_3.5_Å_of_the_moving_H_xyz": "H 0.00 0.00 0.00; O -0.18 -0.54 1.10; O -0.13 0.99 -0.75; In -0.96 1.59 1.17; Zn -2.00 -1.31 1.08; Zn 1.37 2.32 -0.54; Ga -1.10 0.89 -2.38; O -2.77 0.49 0.79; O -0.90 -0.89 -2.82; In 0.51 -0.83 3.07; O 2.05 0.06 -2.63; O 0.38 1.36 3.06; O 0.26 3.33 0.83", "imaginary_wavenumber_cm⁻¹": 1225}, "end": {"hydrogen_is": "a hydroxyl", "hydrogen": [{"nearest_O_Å": 0.967, "next_O_Å": 2.58, "between_those_O_Å": 2.88, "nearest_O's_metals": "Zn at 2.03 Å (4 O), In at 2.14 Å (5 O), In at 2.31 Å (6 O)", "Bader_charge_e": 0.62}]}, "end_over_the_start_eV": {"r²SCAN": 0.06, "HSE06": 0.08, "DD-PBE0": 0.08, "HISS": 0.06, "HSE06, relaxed": 0.08}, "barrier_eV": {"r²SCAN": 0.54, "HSE06": 0.57, "DD-PBE0": 0.61, "HISS": 0.68, "HSE06, relaxed": 0.56}, "barrier's_range_across_methods": {"eV": 0.14, "percent_of_their_mean": 23}, "zero-point_change_eV": -0.15, "rates": {"100 °C": {"prefactor_THz": 1200.0, "log10_of_the_rate_per_second": {"r²SCAN": 7.8, "HSE06": 7.4, "DD-PBE0": 6.8, "HISS": 5.9, "HSE06, relaxed": 7.5}, "range_in_decades": 1.9, "H's_rate_over_D's": 7.2}, "250 °C": {"prefactor_THz": 210.0, "log10_of_the_rate_per_second": {"r²SCAN": 9.1, "HSE06": 8.9, "DD-PBE0": 8.4, "HISS": 7.7, "HSE06, relaxed": 8.9}, "range_in_decades": 1.3, "H's_rate_over_D's": 3.6}, "400 °C": {"prefactor_THz": 91.0, "log10_of_the_rate_per_second": {"r²SCAN": 9.9, "HSE06": 9.7, "DD-PBE0": 9.4, "HISS": 8.8, "HSE06, relaxed": 9.7}, "range_in_decades": 1.0, "H's_rate_over_D's": 2.7}}}, {"hop": "the proton moves to another O", "saddles_on_the_way": 1, "H_moves_Å": [1.95], "film's_change": {"furthest_move": "O by 0.24 Å"}, "saddle": {"its_unstable_mode_moves_most": "H", "hydrogen": [{"nearest_O_Å": 1.232, "next_O_Å": 1.29, "between_those_O_Å": 2.37, "nearest_O's_metals": "Ga at 2.00 Å (4 O), Zn at 2.03 Å (4 O), In at 2.18 Å (5 O)", "Bader_charge_e": 0.61}], "atoms_within_3.5_Å_of_the_moving_H_xyz": "H 0.00 0.00 0.00; O -0.42 -0.50 -1.04; O 0.14 1.16 0.56; Ga -0.87 1.44 -1.01; Zn 1.29 -0.97 -2.05; O 2.51 0.21 -0.99; In -0.48 1.43 2.62; O 0.15 -0.52 2.99; Zn 1.77 2.33 0.98; O -2.63 1.65 -0.73; In -1.90 -1.73 -2.07; O -0.17 2.29 -2.42; O -2.40 0.46 2.30; Zn -1.57 -1.32 2.79", "imaginary_wavenumber_cm⁻¹": 1357}, "end": {"hydrogen_is": "a hydroxyl", "hydrogen": [{"nearest_O_Å": 0.971, "next_O_Å": 2.73, "between_those_O_Å": 2.92, "nearest_O's_metals": "Ga at 2.05 Å (4 O), Zn at 2.12 Å (4 O), In at 2.23 Å (5 O)", "Bader_charge_e": 0.6}]}, "end_over_the_start_eV": {"r²SCAN": 0.21, "HSE06": 0.21, "DD-PBE0": 0.2, "HISS": 0.18, "HSE06, relaxed": 0.21}, "barrier_eV": {"r²SCAN": 0.95, "HSE06": 0.99, "DD-PBE0": 1.02, "HISS": 1.09, "HSE06, relaxed": 0.98}, "barrier's_range_across_methods": {"eV": 0.14, "percent_of_their_mean": 13}, "zero-point_change_eV": -0.14, "rates": {"100 °C": {"prefactor_THz": 4600.0, "log10_of_the_rate_per_second": {"r²SCAN": 2.8, "HSE06": 2.3, "DD-PBE0": 1.8, "HISS": 1.0, "HSE06, relaxed": 2.5}, "range_in_decades": 1.8, "H's_rate_over_D's": 9.4}, "250 °C": {"prefactor_THz": 650.0, "log10_of_the_rate_per_second": {"r²SCAN": 5.6, "HSE06": 5.3, "DD-PBE0": 5.0, "HISS": 4.3, "HSE06, relaxed": 5.4}, "range_in_decades": 1.3, "H's_rate_over_D's": 3.8}, "400 °C": {"prefactor_THz": 280.0, "log10_of_the_rate_per_second": {"r²SCAN": 7.3, "HSE06": 7.1, "DD-PBE0": 6.8, "HISS": 6.3, "HSE06, relaxed": 7.1}, "range_in_decades": 1.0, "H's_rate_over_D's": 2.7}}}, {"hop": "the proton moves to another O", "saddles_on_the_way": 3, "H_moves_Å": [3.09], "film's_change": {"furthest_move": "Zn by 0.62 Å", "move_over_0.5_Å": "1 Zn", "bonds_made": "1 Zn–O"}, "saddle": {"its_unstable_mode_moves_most": "H", "hydrogen": [{"nearest_O_Å": 1.126, "next_O_Å": 1.31, "between_those_O_Å": 2.4, "nearest_O's_metals": "Ga at 1.85 Å (4 O), Zn at 1.99 Å (4 O), Zn at 2.03 Å (5 O)", "Bader_charge_e": 0.61}], "atoms_within_3.5_Å_of_the_moving_H_xyz": "H 0.00 0.00 0.00; O 0.88 0.54 0.46; O -0.97 -0.29 -0.83; Zn 0.10 1.68 -1.02; Ga 2.14 -0.58 -0.30; Ga -1.77 -1.34 0.53; O -0.85 -0.93 2.03; Zn 0.82 -0.01 2.37; O 1.59 -2.22 0.27; Zn -1.11 -1.33 -2.46; O 2.12 -0.45 -2.12; O -0.99 3.00 -0.21; O -1.48 -3.13 0.13", "imaginary_wavenumber_cm⁻¹": 381}, "end": {"hydrogen_is": "a hydroxyl", "hydrogen": [{"nearest_O_Å": 0.974, "next_O_Å": 1.83, "between_those_O_Å": 2.75, "nearest_O's_metals": "Ga at 1.93 Å (4 O), Zn at 1.97 Å (4 O)", "Bader_charge_e": 0.58}]}, "end_over_the_start_eV": {"r²SCAN": 0.73, "HSE06": 0.65, "DD-PBE0": 0.62, "HISS": 0.58, "HSE06, relaxed": 0.65}, "barrier_eV": {"r²SCAN": 1.13, "HSE06": 1.06, "DD-PBE0": 1.05, "HISS": 1.04, "HSE06, relaxed": 1.06}, "barrier's_range_across_methods": {"eV": 0.08, "percent_of_their_mean": 8}, "zero-point_change_eV": -0.08, "other_saddles_that_slow_it": [{"over_r²SCAN's_highest_eV": {"r²SCAN": -0.06, "HSE06": 0.0, "DD-PBE0": 0.02, "HISS": 0.03}, "imaginary_wavenumber_cm⁻¹": 284, "zero-point_change_eV": -0.11, "prefactor_THz": {"100 °C": 780.0, "250 °C": 340.0, "400 °C": 220.0}}], "rates": {"100 °C": {"prefactor_THz": 160.0, "log10_of_the_rate_per_second": {"r²SCAN": -1.0, "HSE06": -0.2, "DD-PBE0": -0.1, "HISS": -0.1, "HSE06, relaxed": -0.2}, "range_in_decades": 1.0, "H's_rate_over_D's": 2.9}, "250 °C": {"prefactor_THz": 77.0, "log10_of_the_rate_per_second": {"r²SCAN": 3.0, "HSE06": 3.6, "DD-PBE0": 3.7, "HISS": 3.7, "HSE06, relaxed": 3.6}, "range_in_decades": 0.7, "H's_rate_over_D's": 2.2}, "400 °C": {"prefactor_THz": 50.0, "log10_of_the_rate_per_second": {"r²SCAN": 5.2, "HSE06": 5.7, "DD-PBE0": 5.7, "HISS": 5.7, "HSE06, relaxed": 5.7}, "range_in_decades": 0.5, "H's_rate_over_D's": 1.9}}, "notes": ["Its rates, and H's over D's (in r²SCAN), count the other saddle given too, while the barrier and the prefactor beside them are those of r²SCAN's highest alone. A height over it is from single points at both saddles, as the search left them, with spin tested only at a narrow gap. Relaxed HSE06 takes HSE06's."]}]}, {"charge": "−1", "start": {"hydrogen_is": "H on metal", "hydrogen": [{"nearest_O_Å": 2.56, "its_metals": "Ga at 1.53 Å (3 O)", "Bader_charge_e": -0.33}]}, "search": "42 relaxations at neighbouring places, 20 NEBs and 24 saddles", "ionising": "It can give electrons to the conduction band, as it becomes a hydroxyl. In r²SCAN the lowest such way found has its top 1.36 eV over the start. That is only an upper bound, and has no rate, since the band lies well over its true edge at this k-point.", "hops": [{"hop": "from H on metal to a hydroxyl", "saddles_on_the_way": 2, "at_the_highest": "a rearrangement on the way", "H_moves_Å": [1.98], "film's_change": {"furthest_move": "Zn by 2.10 Å", "move_over_0.5_Å": "2 Zn, 1 Ga and 1 O", "bonds_broken": "1 In–O, 2 Ga–O and 3 Zn–O", "bonds_made": "1 Ga–O and 2 Zn–O"}, "saddle": {"its_unstable_mode_moves_most": "O", "hydrogen": [{"nearest_O_Å": 2.517, "its_metals": "Ga at 1.53 Å (3 O)", "Bader_charge_e": -0.33}], "moving_O's_metals": "Ga at 1.79 Å (4 O), In at 2.03 Å (5 O)", "atoms_within_3.5_Å_of_the_moving_O_xyz": "O 0.00 0.00 0.00; Ga -1.46 -0.77 -0.70; In 1.62 -1.18 0.37; H -1.95 0.66 1.45; O -0.92 2.62 -0.82; Zn 0.36 2.08 -2.03; O -1.22 -0.78 -2.57; O 2.98 0.27 0.06; Ga -1.11 1.40 2.48; O -2.12 -2.25 0.16; O -3.05 0.23 -0.80; O 1.75 -2.38 -1.29; O 0.64 -3.01 1.02; Ga -2.59 1.92 -1.19", "imaginary_wavenumber_cm⁻¹": 82}, "end": {"hydrogen_is": "a hydroxyl", "hydrogen": [{"nearest_O_Å": 1.007, "next_O_Å": 2.84, "between_those_O_Å": 3.19, "nearest_O's_metals": "Zn at 2.05 Å (4 O), In at 2.18 Å (6 O), In at 2.31 Å (6 O)", "Bader_charge_e": 0.5}], "trapped_electrons": {"of_the_highest_filled_level": "Ga with 2 O has 34% (and gains 1.04 e)"}}, "end_over_the_start_eV": {"r²SCAN": 0.53, "HSE06": 0.57, "DD-PBE0": 0.63, "HISS": 0.71, "HSE06, relaxed": 0.58}, "barrier_eV": {"r²SCAN": 0.93, "HSE06": 1.0, "DD-PBE0": 1.02, "HISS": 1.02, "HSE06, relaxed": 1.02}, "barrier's_range_across_methods": {"eV": 0.09, "percent_of_their_mean": 9}, "zero-point_change_eV": -0.02, "rates": {"100 °C": {"prefactor_THz": 2.6, "log10_of_the_rate_per_second": {"r²SCAN": -0.2, "HSE06": -1.1, "DD-PBE0": -1.3, "HISS": -1.4, "HSE06, relaxed": -1.3}, "range_in_decades": 1.2, "H's_rate_over_D's": 1.0}, "250 °C": {"prefactor_THz": 2.6, "log10_of_the_rate_per_second": {"r²SCAN": 3.4, "HSE06": 2.8, "DD-PBE0": 2.6, "HISS": 2.6, "HSE06, relaxed": 2.6}, "range_in_decades": 0.8, "H's_rate_over_D's": 1.0}, "400 °C": {"prefactor_THz": 2.5, "log10_of_the_rate_per_second": {"r²SCAN": 5.4, "HSE06": 4.9, "DD-PBE0": 4.8, "HISS": 4.8, "HSE06, relaxed": 4.8}, "range_in_decades": 0.7, "H's_rate_over_D's": 1.0}}, "notes": ["At the end, in r²SCAN, the highest filled level lies over the conduction edge or within 0.3 eV of it, so in a larger cell the band may take its electrons."]}, {"hop": "H moves among the metals", "saddles_on_the_way": 3, "H_moves_Å": [2.17], "film's_change": {"furthest_move": "Zn by 2.23 Å", "move_over_0.5_Å": "2 Zn, 3 O and 1 Ga", "bonds_broken": "1 In–O and 3 Zn–O", "bonds_made": "1 Ga–O and 2 Zn–O"}, "saddle": {"its_unstable_mode_moves_most": "H", "hydrogen": [{"nearest_O_Å": 2.402, "its_metals": "Zn at 1.67 Å (4 O)", "Bader_charge_e": -0.43}], "atoms_within_3.5_Å_of_the_moving_H_xyz": "H 0.00 0.00 0.00; Zn -0.57 1.41 -0.70; O 1.24 2.06 -0.07; Ga 2.39 0.60 0.06; O -2.37 -0.96 1.30; O -0.01 -0.39 -2.86; O -2.48 1.14 -1.16; O 2.75 -0.65 -1.33; In -2.96 0.97 0.80; O 2.81 -0.56 1.53; Ga 1.53 -1.37 -2.57; O -1.66 2.77 0.80", "imaginary_wavenumber_cm⁻¹": 132}, "end": {"hydrogen_is": "H on metal", "hydrogen": [{"nearest_O_Å": 2.469, "its_metals": "Zn at 1.71 Å (4 O), In at 2.00 Å (5 O)", "Bader_charge_e": -0.43}]}, "end_over_the_start_eV": {"r²SCAN": 0.99, "HSE06": 1.07, "DD-PBE0": 1.12, "HISS": 1.19}, "barrier_eV": {"r²SCAN": 1.22, "HSE06": 1.35, "DD-PBE0": 1.42, "HISS": 1.53, "HSE06, relaxed": 1.36}, "barrier's_range_across_methods": {"eV": 0.31, "percent_of_their_mean": 22}, "zero-point_change_eV": -0.12, "rates": {"100 °C": {"prefactor_THz": 340.0, "log10_of_the_rate_per_second": {"HSE06": -3.7, "DD-PBE0": -4.7, "HISS": -6.1, "HSE06, relaxed": -3.9}, "range_in_decades": 2.4, "H's_rate_over_D's": 1.6}, "250 °C": {"prefactor_THz": 180.0, "log10_of_the_rate_per_second": {"HSE06": 1.2, "DD-PBE0": 0.5, "HISS": -0.5, "HSE06, relaxed": 1.1}, "range_in_decades": 1.7, "H's_rate_over_D's": 1.4}, "400 °C": {"prefactor_THz": 140.0, "log10_of_the_rate_per_second": {"HSE06": 4.0, "DD-PBE0": 3.5, "HISS": 2.7, "HSE06, relaxed": 3.9}, "range_in_decades": 1.3, "H's_rate_over_D's": 1.3}}, "notes": ["At the saddle, in r²SCAN, the highest filled level lies over the conduction edge or within 0.3 eV of it, so in a larger cell the band may take its electrons.", "At the end, in r²SCAN, the highest filled level lies over the conduction edge or within 0.3 eV of it, so in a larger cell the band may take its electrons.", "At the end, relaxing in HSE06 led to another structure, with a move of 0.9 Å, so that has no value."]}]}], "note_on_the_runs": "A run of rough relaxations has up to four, with the time of all and the steps of the longest.", "run_times": ["rough r²SCAN relaxations of a search, in our DFT code, 16 runs (169 atoms): 97 to 609 s each on 8 vCPUs (AMD EPYC).", "rough r²SCAN bands, with their saddles and descents, in our DFT code, 45 runs (169 atoms): 402 to 2,144 s each on 8 vCPUs (AMD EPYC, Intel Xeon).", "r²SCAN saddle search and single point, in our DFT code, 6 runs (169 atoms): 213 to 374 s each on 8 vCPUs (AMD EPYC).", "single points in HSE06, DD-PBE0, HISS, with the search for lower states, in our DFT code, 10 runs (169 atoms): 39 to 118 s each on one H200.", "HSE06 saddle search and single point, in our DFT code, 5 runs (169 atoms): 28 to 45 s each on one H200.", "r²SCAN relaxation and single point, in our DFT code, 5 runs (169 atoms): 240 to 325 s each on 8 vCPUs (AMD EPYC).", "HSE06 relaxation and single point, in our DFT code, 5 runs (169 atoms): 22 to 29 s each on one H200.", "the whole cell's rough r²SCAN force constants, by finite differences, in our DFT code, 7 runs (169 atoms): 164 to 216 s each on one H200.", "the whole cell's rough r²SCAN force constants, by finite differences, in our DFT code (169 atoms): 196 s on one H100.", "single points in r²SCAN, HSE06, DD-PBE0, HISS, with the search for lower states, in our DFT code, 2 runs (169 atoms): 44 to 56 s each on one H100."]}